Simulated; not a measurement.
{"formula": "Mg14NiVO16", "space_group": "Pmmm", "property": "altermagnetism and spin splitting", "method": {"name": "r²SCAN+U (U = 2.4 eV on Ni and 1 eV on V)", "program": "dft", "known_error": "Its classing of a given order agreed with a second analysis for all 137 antiferromagnets in our tests, so it is as sure as the calculated order and structure."}, "notes": ["In the calculated order, spins are opposed in all of the Ni–Ni pairs at 4.21 Å and in all of the V–V pairs at 4.21 Å. The real crystal's pattern can be another.", "The remaining notes are on the crystal's structure and ground state.", "In our tests on oxides, the gap in r²SCAN with a U missed measured ones by 0.5 eV on average, and was about as often too wide as too narrow.", "r²SCAN+U can choose the wrong magnetic order, or give one to a crystal that really has none."], "caution": "The crystal's structure or ground state is in some doubt; see the notes after the results.", "structure": {"cell": {"a": 4.214, "b": 8.422, "c": 8.425}, "sites": [["Mg", "1a", 0, 0, 0], ["Mg", "1c", 0, 0, 0.5], ["Mg", "2o", 0.5, 0.2511, 0], ["Mg", "2p", 0.5, 0.2493, 0.5], ["Mg", "2s", 0.5, 0, 0.2498], ["Mg", "2t", 0.5, 0.5, 0.2481], ["Mg", "4u", 0, 0.2502, 0.249], ["Ni", "1e", 0, 0.5, 0], ["V", "1g", 0, 0.5, 0.5], ["O", "1b", 0.5, 0, 0], ["O", "1d", 0.5, 0, 0.5], ["O", "1f", 0.5, 0.5, 0], ["O", "1h", 0.5, 0.5, 0.5], ["O", "2m", 0, 0.2486, 0], ["O", "2n", 0, 0.2452, 0.5], ["O", "2q", 0, 0, 0.2492], ["O", "2r", 0, 0.5, 0.2459], ["O", "4v", 0.5, 0.2507, 0.2499]], "relaxed_in": "r²SCAN+U (U = 2.4 eV on Ni and 1 eV on V)", "starting_structure": "a calculated one from the Materials Project"}, "values": {"is_altermagnet": false, "largest_spin_moment_within_a_sphere_μB": 2.2}, "ground_state": {"method": "r²SCAN+U", "program": "dft", "energy_above_hull_meV_per_atom": 32, "magnetic_order": "antiferromagnetic"}, "notes_on_the_results": {"notes": ["It isn't an altermagnet, since a translation takes one spin's atoms to the other's, which makes the two spins' bands the same at every k-point. None of the orders that were searched is one.", "The remaining notes are on the crystal's structure and ground state.", "The lowest calculated mixture of competing phases rests on the fitted energy of Ni, with which that metal's compounds are usually off by 0.1 eV for each of its atoms, and seldom by over 0.3. Alloys and other metal-rich compounds of Ni are left out in r²SCAN+U, and one of them might lower the mixture."]}}